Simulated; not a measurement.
{"formula": "Y4MgS2", "space_group": "Cmcm", "property": "plasma frequency and Fermi velocity", "method": {"name": "r²SCAN+rVV10", "program": "The DFT code and BoltzTraP2 26.3.1", "known_error": "In our tests on 28 metals, its plasma frequencies missed the measured ones by 13% in the median and were mostly too high, most of all in the magnets Fe and FeSn, at 1.7 and 2.6 times the measured."}, "notes": ["BoltzTraP2 interpolated the bands from 124 irreducible k-points. The sums over the Fermi surface are at 300 K, without spin–orbit coupling. The plasma frequency is Drude's, unscreened. All electrons are taken to have one mean free path λ, which isn't calculated. Correlations that make electrons heavier are left out.", "These are the figures of the magnetic order that is given, and can change much with that order."], "caution": "The crystal's structure or ground state is in some doubt; see the notes after the results.", "structure": {"cell": {"a": 3.966, "b": 13.107, "c": 13.642}, "sites": [["Y", "4a", 0, 0, 0], ["Y", "4c", 0, 0.4237, 0.25], ["Y", "8f", 0, 0.2639, 0.6143], ["Mg", "4c", 0, 0.1073, 0.25], ["S", "8f", 0, 0.3661, 0.0576]], "relaxed_in": "r²SCAN+rVV10", "starting_structure": "a calculated one from the Alexandria database"}, "values": {"plasma_frequency_eV": 2.2, "rms_fermi_velocity_1e5_m_per_s": 2.75, "resistivity_times_mean_free_path_1e-16_ohm_m2": 30.5, "lowest_plasma_frequency_eV": 1.56, "highest_plasma_frequency_eV": 2.81, "resistivity_times_mean_free_path_along_best_axis_1e-16_ohm_m2": 20.0, "resistivity_times_mean_free_path_along_worst_axis_1e-16_ohm_m2": 54.9, "spin_polarisation_of_current_percent": 20}, "ground_state": {"method": "r²SCAN+rVV10", "program": "dft", "energy_above_hull_meV_per_atom": 22, "magnetic_order": "ferromagnetic", "kind_of_order_is_decided_in_this_method": false}, "notes_on_the_results": {"notes": ["The plasma frequency is 2.81 eV along a, 2.03 along b and 1.56 along c, with a root mean square of 2.20.", "The resistivity times λ is 20.0 × 10⁻¹⁶ Ω m² along a, 33.2 along b and 54.9 along c, with a harmonic mean of 30.5.", "The mean plasma frequency is 1.70 eV for the majority spin and 1.39 eV for the minority spin, which add in squares. In these sums the two spins have 0.32 and 0.30 states per eV and atom, with root-mean-square velocities of 2.95 and 2.51 × 10⁵ m/s. With one relaxation time, the current's spin polarisation is 20%, in favour of the majority spin.", "The remaining notes are on the crystal's structure and ground state.", "The magnetic order is undecided, since the lowest states are too close to rank with confidence. DFT often gives a metal weak moments that the real one lacks, so this one's may not be real."]}, "run_times": {"this_property": ["r²SCAN+rVV10 single point with band energies, 3 runs (14 atoms, 324 k-points, spin-polarised): from 37 s (bands at 54 k-points) to 71 s (bands at 320 k-points) on 16 vCPUs (AMD EPYC), summing to 2.7 min.", "BoltzTraP2, band interpolation and Boltzmann transport, 2 runs (14 atoms, 15 bands): 3 s (54 irreducible k-points) and 3 s (124 irreducible k-points) on 4 vCPUs (Intel Xeon).", "Together these used 44 vCPU-minutes."]}}